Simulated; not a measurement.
{"series": "A free film of a compound in the phase tetragonal (P4₂/nmc) with (100) faces, 8 layers of cations thick, at its crystal's own lattice, with 3 × (NH3 taken up) on each face of the cell", "what_changes": "the compound", "about": "These values are gathered from the members' own records, and the series may have further members that aren't given here. A pair of members is compared in the methods that have both. The methods disagree on it if two put it in opposite orders, each by more than any stated margin, and it's otherwise too close to tell if one is within that margin. Signs are counted likewise. A percentage is null where the mean size is within the margin. Agreement between methods doesn't show that they're right.", "quantities": [{"quantity": "the mean surface energy of its two faces, against free NH3 at 0 K, in J/m²", "methods_and_checks": ["Single points, in VASP unless another code is named, on r²SCAN+rVV10 structures that the learned potential PET-MAD searched, at 0 K with static nuclei. One-shot HSE06 is HSE06's energy and levels on r²SCAN+rVV10's orbitals, without self-consistency. r²SCAN+rVV10's adsorption energies of water, with no vibrations, against 10 heats measured on oxides' powders: 39% off on average (our mark is 25%), and 10 are too large in size; the changes between them are 59% off (mark 50%), and 26 of 33 go the right way. This missed our marks. r²SCAN+rVV10's adsorption energies of water and ammonia, with no vibrations, against 6 from thermal desorption off single faces of TiO2 and MgO: 24% off on average (our mark is 25%), and 5 are too large in size; the changes between them are 40% off (mark 50%), and 6 of 6 go the right way. This met our marks. r²SCAN+rVV10's surface energies with water, against 7 measured on powders: 62% off on average (our mark is 25%), and 0 are too large in size; the changes between them are 92% off (mark 50%), and 13 of 17 go the right way. This missed our marks. A search with twice the effort, from another seed, found a lower form, by over 0.02 J/m², in 3 of 34 films with an ending or moved ions that keep their phase. The largest gain was 0.09 J/m², or 8% of their mean surface energy. The records give the forms so found, but a film with no such start may have missed as much."], "members": [{"member": "HfO2", "note": "Some of its molecules are on no cation, and its levels depend on how those are turned, so they aren't compared.", "r²SCAN+rVV10": 0.353, "r²SCAN": 0.298, "PBEsol": 0.21, "LDA": 0.011, "one-shot HSE06": 0.34}, {"member": "ZrO2", "note": "Some of its molecules are on no cation, and its levels depend on how those are turned, so they aren't compared.", "r²SCAN+rVV10": 0.387, "r²SCAN": 0.341, "PBEsol": 0.257, "LDA": 0.07, "one-shot HSE06": 0.383}, {"member": "Hf0.5Zr0.5O2", "note": "The bare film that its change counts from is only metastable, 0.30 J/m² over one that has left the phase, in r²SCAN+rVV10. Some of its molecules are on no cation, and its levels depend on how those are turned, so they aren't compared.", "r²SCAN+rVV10": 0.35, "r²SCAN": 0.3, "PBEsol": 0.221, "LDA": 0.028, "one-shot HSE06": 0.348}], "agreement": {"margin": 0.02, "all methods": {"on_each_member's_sign": {"agree": 2, "disagree": 0, "too_close_to_tell": 1}, "on_each_pair's_order": {"agree": 2, "disagree": 0, "too_close_to_tell": 1}}, "r²SCAN against r²SCAN+rVV10": {"on_each_member's_sign": {"agree": 3, "disagree": 0}, "on_each_pair's_order": {"agree": 2, "disagree": 0, "too_close_to_tell": 1}, "mean_difference": -0.0503, "mean_absolute_difference_as_percent_of_the_mean_size": 13.9, "mean_absolute_difference_in_changes_between_members_as_percent_of_their_mean_size": 24.3}, "PBEsol against r²SCAN+rVV10": {"on_each_member's_sign": {"agree": 3, "disagree": 0}, "on_each_pair's_order": {"agree": 2, "disagree": 0, "too_close_to_tell": 1}, "mean_difference": -0.134, "mean_absolute_difference_as_percent_of_the_mean_size": 36.9, "mean_absolute_difference_in_changes_between_members_as_percent_of_their_mean_size": 37.8}, "LDA against r²SCAN+rVV10": {"on_each_member's_sign": {"agree": 2, "disagree": 0, "too_close_to_tell": 1}, "on_each_pair's_order": {"agree": 2, "disagree": 0, "too_close_to_tell": 1}, "mean_difference": -0.327, "mean_absolute_difference_as_percent_of_the_mean_size": 90.0, "mean_absolute_difference_in_changes_between_members_as_percent_of_their_mean_size": 67.6}, "one-shot HSE06 against r²SCAN+rVV10": {"on_each_member's_sign": {"agree": 3, "disagree": 0}, "on_each_pair's_order": {"agree": 2, "disagree": 0, "too_close_to_tell": 1}, "mean_difference": -0.00633, "mean_absolute_difference_as_percent_of_the_mean_size": 1.7, "mean_absolute_difference_in_changes_between_members_as_percent_of_their_mean_size": 29.7}}}, {"quantity": "the film's energy over the compound's usual crystal, against free NH3 at 0 K, in meV per cation", "methods_and_checks": ["Single points, in VASP unless another code is named, on r²SCAN+rVV10 structures that the learned potential PET-MAD searched, at 0 K with static nuclei. One-shot HSE06 is HSE06's energy and levels on r²SCAN+rVV10's orbitals, without self-consistency. r²SCAN+rVV10's adsorption energies of water, with no vibrations, against 10 heats measured on oxides' powders: 39% off on average (our mark is 25%), and 10 are too large in size; the changes between them are 59% off (mark 50%), and 26 of 33 go the right way. This missed our marks. r²SCAN+rVV10's adsorption energies of water and ammonia, with no vibrations, against 6 from thermal desorption off single faces of TiO2 and MgO: 24% off on average (our mark is 25%), and 5 are too large in size; the changes between them are 40% off (mark 50%), and 6 of 6 go the right way. This met our marks. r²SCAN+rVV10's surface energies with water, against 7 measured on powders: 62% off on average (our mark is 25%), and 0 are too large in size; the changes between them are 92% off (mark 50%), and 13 of 17 go the right way. This missed our marks. A search with twice the effort, from another seed, found a lower form, by over 0.02 J/m², in 3 of 34 films with an ending or moved ions that keep their phase. The largest gain was 0.09 J/m², or 8% of their mean surface energy. The records give the forms so found, but a film with no such start may have missed as much."], "members": [{"member": "HfO2", "note": "Some of its molecules are on no cation, and its levels depend on how those are turned, so they aren't compared.", "r²SCAN+rVV10": 229.0, "r²SCAN": 233.1, "PBEsol": 195.2, "LDA": 117.8, "one-shot HSE06": 253.1}, {"member": "ZrO2", "note": "Some of its molecules are on no cation, and its levels depend on how those are turned, so they aren't compared.", "r²SCAN+rVV10": 173.9, "r²SCAN": 179.4, "PBEsol": 153.6, "LDA": 75.3, "one-shot HSE06": 208.3}, {"member": "Hf0.5Zr0.5O2", "note": "The bare film that its change counts from is only metastable, 0.30 J/m² over one that has left the phase, in r²SCAN+rVV10. Some of its molecules are on no cation, and its levels depend on how those are turned, so they aren't compared.", "r²SCAN+rVV10": 195.7, "r²SCAN": 200.4, "PBEsol": 170.5, "LDA": 92.6, "one-shot HSE06": 226.3}], "agreement": {"margin": 3.0, "all methods": {"on_each_member's_sign": {"agree": 3, "disagree": 0}, "on_each_pair's_order": {"agree": 3, "disagree": 0}}, "r²SCAN against r²SCAN+rVV10": {"on_each_member's_sign": {"agree": 3, "disagree": 0}, "on_each_pair's_order": {"agree": 3, "disagree": 0}, "mean_difference": 4.77, "mean_absolute_difference_as_percent_of_the_mean_size": 2.4, "mean_absolute_difference_in_changes_between_members_as_percent_of_their_mean_size": 2.5}, "PBEsol against r²SCAN+rVV10": {"on_each_member's_sign": {"agree": 3, "disagree": 0}, "on_each_pair's_order": {"agree": 3, "disagree": 0}, "mean_difference": -26.4, "mean_absolute_difference_as_percent_of_the_mean_size": 13.2, "mean_absolute_difference_in_changes_between_members_as_percent_of_their_mean_size": 24.5}, "LDA against r²SCAN+rVV10": {"on_each_member's_sign": {"agree": 3, "disagree": 0}, "on_each_pair's_order": {"agree": 3, "disagree": 0}, "mean_difference": -104.0, "mean_absolute_difference_as_percent_of_the_mean_size": 52.3, "mean_absolute_difference_in_changes_between_members_as_percent_of_their_mean_size": 22.9}, "one-shot HSE06 against r²SCAN+rVV10": {"on_each_member's_sign": {"agree": 3, "disagree": 0}, "on_each_pair's_order": {"agree": 3, "disagree": 0}, "mean_difference": 29.7, "mean_absolute_difference_as_percent_of_the_mean_size": 14.9, "mean_absolute_difference_in_changes_between_members_as_percent_of_their_mean_size": 18.7}}}, {"quantity": "the mean surface stress, in N/m", "methods_and_checks": ["Single points, in VASP unless another code is named, on r²SCAN+rVV10 structures that the learned potential PET-MAD searched, at 0 K with static nuclei. One-shot HSE06 is HSE06's energy and levels on r²SCAN+rVV10's orbitals, without self-consistency. It hasn't been checked against measurements. A search with twice the effort, from another seed, found a lower form, by over 0.02 J/m², in 3 of 34 films with an ending or moved ions that keep their phase. The largest gain was 0.09 J/m², or 8% of their mean surface energy. The records give the forms so found, but a film with no such start may have missed as much."], "members": [{"member": "HfO2", "note": "Some of its molecules are on no cation, and its levels depend on how those are turned, so they aren't compared.", "r²SCAN+rVV10": 1.14}, {"member": "ZrO2", "note": "Some of its molecules are on no cation, and its levels depend on how those are turned, so they aren't compared.", "r²SCAN+rVV10": 1.3}, {"member": "Hf0.5Zr0.5O2", "note": "The bare film that its change counts from is only metastable, 0.30 J/m² over one that has left the phase, in r²SCAN+rVV10. Some of its molecules are on no cation, and its levels depend on how those are turned, so they aren't compared.", "r²SCAN+rVV10": 1.7}]}]}